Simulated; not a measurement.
{"formula": "Li2PbO3", "space_group": "C2/c", "property": "quasiparticle band gap", "method": {"name": "G₀W₀ from r²SCAN, without phonons or spin–orbit coupling, but for the values that name the coupling", "program": "dft", "known_error": "In our tests on nine simple compounds of Tl, Pb or Bi, G₀W₀ from r²SCAN was 0.3 eV too wide on average with spin–orbit coupling."}, "notes": ["For the gap with spin–orbit coupling, each band edge is moved as the coupling moves it in r²SCAN.", "Excitons absorb light below this gap: by some tens of meV in a covalent semiconductor, by up to several tenths of an eV in an oxide, and by 1 to 4 eV where molecular ions or separate groups, such as NO₂⁻ or VO₄³⁻, hold them.", "The DFT code gives the quasiparticle levels, and our own scripts extrapolate them in plane waves and k-points and interpolate them onto a denser mesh of k-points.", "Coordinates of k are in the reciprocal axes of the conventional cell."], "caution": "The crystal's structure or ground state is in some doubt; see the notes after the results.", "values": {"band_gap_eV": 2.57, "gap_type": "indirect", "valence_top_at": "zone-boundary point k = (0, 1, 0)", "conduction_bottom_at": "Γ", "least_direct_gap_eV": 2.76, "least_direct_gap_at": "Γ", "numerical_error_eV": 0.06, "quasiparticle_weight_at_valence_top": 0.74, "quasiparticle_weight_at_conduction_bottom": 0.78, "gap_between_the_same_states_in_r²SCAN_eV": 1.59, "gap_between_the_same_states_with_bare_exchange_eV": 8.2, "band_gap_with_spin_orbit_eV": 2.56, "least_direct_gap_with_spin_orbit_eV": 2.76}, "structure": {"cell": {"a": 5.398, "b": 9.28, "c": 5.464, "beta": 110.57}, "sites": [["Li", "4e", 0, 0.2425, 0.25], ["Li", "4e", 0, 0.9194, 0.25], ["Pb", "4e", 0, 0.5895, 0.25], ["O", "4c", 0.25, 0.25, 0], ["O", "8f", 0.2427, 0.4205, 0.5098]], "relaxed_in": "r²SCAN", "starting_structure": "a calculated one from the Materials Project"}, "ground_state": {"method": "r²SCAN", "program": "dft", "energy_above_hull_meV_per_atom": 0, "band_gap_eV": 1.59, "band_gap_with_spin_orbit_eV": 1.58, "magnetic_order": "none"}, "notes_on_the_results": {"notes": ["On 48 k-points, with the screening and the empty bands cut off at 100 eV, G₀W₀'s gap is an unconverged 2.40 eV. Extrapolating the mesh, from 24 and 48 points, changes that by −0.01 eV. Extrapolating the basis, by runs with harder PAW files and cutoffs of up to 260 eV on a coarser mesh, and by a remainder that is fitted to higher cutoffs in small cells, changes it by +0.17 eV. The numerical error is about ±0.06 eV, mostly from the basis.", "Spin–orbit coupling changes r²SCAN's gap by under 0.02 eV.", "The remaining notes are on the crystal's structure and ground state.", "Learned potentials relaxed some other structures of this formula and put them higher, and DFT didn't calculate them, so one may still be lower."]}, "run_times": {"this_property": ["G₀W₀@r²SCAN quasiparticle energies with their ground state, 5 runs (12 atoms): from 13 s (2×2×2 k-mesh, 329 bands, 100 eV screening cutoff) to 54 s (2×2×2 k-mesh, 663 bands, 165 eV screening cutoff) on 4 vCPUs (Intel Xeon), summing to 2.8 min.", "G₀W₀@r²SCAN quasiparticle energies with their ground state (12 atoms, 2×2×2 k-mesh, 1,266 bands, 260 eV screening cutoff): 16 s on 16 vCPUs (AMD EPYC).", "r²SCAN single point with band energies (12 atoms, 84 k-points, bands at 21 k-points): 12 s on 4 vCPUs (Intel Xeon).", "r²SCAN+SOC single point with band energies (12 atoms, 84 k-points, with a search for the band edges over many further k-points): 9 s on 16 vCPUs (AMD EPYC).", "Together these used 18 vCPU-minutes."]}}